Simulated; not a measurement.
{"formula": "Ge2VBr6", "space_group": "C2/m", "property": "refractive index and optical absorption", "method": {"name": "r²SCAN+U+rVV10 by independent particles, moved to HSE06's gap, without excitons, local fields, phonons or spin–orbit coupling", "program": "dft", "known_error": "We have no test on magnets, and in our tests on 54 other crystals with direct gaps over 1.2 eV, it missed the refractive index measured below the gap by 3% on average."}, "notes": ["In a magnet one shift for all transitions is crude, and those within an ion's own shell, which colour many such crystals, are missing. Local fields would lower the index and the absorption most for light polarised perpendicular to its layers. In our tests on four layered semiconductors, that index less the one within the layers was 0.2 to 0.6 too high, so a large birefringence may be half the real one, and a small one many times too small or of the wrong sign.", "The onsets share the error of HSE06's gap. In our tests on 44 magnetic insulators of 3d metals, HSE06 missed the measured gap, mostly an edge of absorption, by 0.7 eV on average, and was usually too wide.", "Coordinates of k are in the reciprocal axes of the conventional cell.", "The remaining notes are on the crystal's structure and ground state.", "In our tests on five chlorides and bromides, the gap in r²SCAN with a U was up to 1.5 eV too narrow.", "r²SCAN+U+rVV10 can choose the wrong magnetic order, or give one to a crystal that really has none."], "caution": "The crystal's structure or ground state is in some doubt; see the notes after the results.", "values": {"refractive_index_at_long_wavelengths": 2.27, "electronic_permittivity": 5.17, "refractive_index_at_589_nm": 2.4, "refractive_index_at_589_nm_by_polarisation": {"at 33° from a": 2.32, "along b": 2.43, "at 45° from c": 2.44}, "birefringence_at_long_wavelengths": 0.099, "birefringence_at_589_nm": 0.119, "abbe_number": null, "onset_of_direct_absorption_at_1_per_μm_eV": 3.25, "onset_above_band_gap_eV": 0.61, "onset_of_direct_absorption_at_10_per_μm_eV": 3.87, "direct_absorption_at_589_nm_per_μm": 0, "efficiency_of_an_ideal_solar_cell_0.5_μm_thick_by_direct_absorption_percent": 4.0}, "structure": {"cell": {"a": 16.924, "b": 3.919, "c": 7.811, "beta": 101.68}, "sites": [["Ge", "4i", 0.334, 0, 0.6718], ["V", "2a", 0, 0, 0], ["Br", "4i", 0.1596, 0, 0.0664], ["Br", "4i", 0.1587, 0, 0.5764], ["Br", "4i", 0.499, 0, 0.7663]], "relaxed_in": "r²SCAN+U+rVV10 (U = 1 eV on V)", "starting_structure": "a calculated one from the Alexandria database"}, "ground_state": {"method": "r²SCAN+U+rVV10", "program": "dft", "energy_above_hull_meV_per_atom": 17, "magnetic_order": "ferromagnetic", "kind_of_order_is_decided_in_this_method": false}, "notes_on_the_results": {"notes": ["Every transition is moved up by 0.60 eV, which makes the least direct gap 2.63 eV, as in HSE06. That is also its band gap.", "The transition across r²SCAN+U+rVV10's least direct gap, at the zone-boundary point k = (1, 0, −0.5), is weak: its Kane energy 2|p|²/m is 0.24 eV, as a mean over polarisations. The first transition at that point whose mean Kane energy is 1 eV or more lies 1.02 eV higher.", "Direct absorption that is under 1 per μm, but can still matter in a thick piece, begins at the least direct gap of 2.63 eV.", "Some polarisation reaches 1 per μm at 2.95 eV, and at 3.44 eV all of them do, a spread of 0.48 eV. The first polarisation lies at 39° from a and the last nearly perpendicular to the ab plane, 48° apart.", "Up to 10 eV, the mean ε₂, smoothed by 0.1 eV, has a peak of 10 at 6.2 eV.", "The mean index rises by 0.1040 from 656 to 486 nm, for an Abbe number of 13.4, which doesn't count, since the crystal absorbs at or near those wavelengths.", "Sunlight (AM1.5G) offers 4.7 mA/cm² above the band gap of 2.63 eV, of which a film 500 nm thick on a mirror, with no reflection at its front, absorbs 1.9. With only the radiative loss of a perfect absorber with that gap, a film's efficiency would be 4.0%.", "The remaining notes are on the crystal's structure and ground state.", "The magnetic order is undecided, since the lowest states are too close to rank with confidence.", "The gap depends on the order: in r²SCAN+U+rVV10 and on the same k-points, another state, with opposed spins and no net moment, has a gap that is 0.32 eV wider."]}, "run_times": {"this_property": ["HSE06 single point with band energies (9 atoms, 36 k-points, bands at 5 k-points, spin-polarised): 13 s on 16 vCPUs (AMD EPYC).", "r²SCAN+U+rVV10 single point with independent-particle optics (9 atoms, 192 k-points, 96-point k-mesh for the optics, 94 bands, k·p interpolation between the k-points, spin-polarised): 45 s on 16 vCPUs (Intel Xeon).", "r²SCAN+U+rVV10 single point with independent-particle optics (9 atoms, 192 k-points, 1 k-point for the optics, 22 empty bands, spin-polarised): 41 s on 16 vCPUs (Intel Xeon).", "Together these used 26 vCPU-minutes."]}}